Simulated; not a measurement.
{"formula": "BaLaZnRuO6", "space_group": "P1", "property": "Mössbauer parameters", "of": {"nucleus": "99Ru"}, "method": {"name": "r²SCAN", "program": "our DFT code", "known_error": "In our tests its isomer shifts missed 11 measured ones by 0.06 mm/s on average, of a range of 1.9."}, "notes": ["The parameters are for atoms at rest. Velocities are for the γ ray of 89.4 keV. The coupling is eQVzz, for the excited level's tabulated quadrupole moment Q of +231 mb (Stone, IAEA, INDC(NDS)-0833, 2021).", "The hyperfine field rests on the calculated magnetic order, leaves out its orbital and dipolar parts, which can be as large, and isn't given as a value. In our tests on two oxides, with parallel spins, it was 0.9 and 2.9 times the measured one.", "The isomer shift is against Ru metal, from the density at the nucleus by a straight line that is fitted to the measured shifts of 11 sites. Four of those are complex ions, which we calculated in salts of our own choice. We haven't compared this nucleus's calculated couplings with measured ones.", "The gradients are those of the magnetic state, whose order, uneven filling of the orbitals or slight distortion can give a site a gradient or an asymmetry that the structure's symmetry forbids.", "The gradient at Ru depends on how its open d shell is filled, which spin–orbit coupling, left out here, can change. In our tests on four salts of Fe with nearly degenerate d orbitals, the splittings were mostly 1.6 to 3 times too large.", "The remaining notes are on the crystal's structure and ground state.", "r²SCAN can choose the wrong magnetic order, or give one to a crystal that really has none."], "caution": "The crystal's structure or ground state is in some doubt; see the notes after the results.", "values": {"sites": {"Ru": {"isomer_shift_mm_per_s": 0.02, "quadrupole_coupling_mm_per_s": -0.04, "Vzz_1e21_V_per_m2": -0.47, "asymmetry": 0.78, "Vzz_axis": "at 49° to its shortest bond (to O)", "contact_hyperfine_field_T": null}}}, "structure": {"cell": {"a": 5.619, "b": 5.652, "c": 5.682, "alpha": 91.15, "beta": 119.58, "gamma": 119.59}, "sites": [["Ba", "1a", 0, 0, 0], ["La", "1a", 0.9838, 0.493, 0.4916], ["Zn", "1a", 0.4989, 0.2512, 0.7504], ["Ru", "1a", 0.5035, 0.7524, 0.252], ["O", "1a", 0.0211, 0.536, 0.0694], ["O", "1a", 0.4109, 0.4955, 0.9315], ["O", "1a", 0.5189, 0.4965, 0.4791], ["O", "1a", 0.5822, 1.0333, 0.5331], ["O", "1a", 0.5234, 0.0243, 0.0406], ["O", "1a", 0.9887, 0.9355, 0.4646]], "relaxed_in": "r²SCAN", "starting_structure": "a calculated one from the Materials Project"}, "ground_state": {"method": "r²SCAN", "program": "our DFT code", "energy_above_hull_meV_per_atom": 20, "magnetic_order": "antiferromagnetic"}, "repeats": [{"of": "a Mössbauer calculation", "report": ["Where the record gives no value, any figure that this repeat has for it isn't a value either.", "Mössbauer parameters of ⁹⁹Ru, by VASP in r²SCAN, for the crystal at rest. Every atom is held where it was in our DFT code's calculation of the quadrupole splitting.", "Ru: quadrupole coupling eQVzz −0.04 mm/s, from Vzz = −0.49 at 46° to its shortest bond (to O) and η = 0.83.", "Vzz is in 10²¹ V/m², and the coupling is for Q = +231 mb, which is the excited level's.", "By ABINIT in r²SCAN, with every atom held where it was in our DFT code's calculation, the isomer shift of ⁹⁹Ru is +0.01 mm/s at Ru. ABINIT freezes the core electrons, so it has a straight-line calibration of its own, which misses 11 measured sites by 0.06 mm/s on average.", "ABINIT's shift is for our DFT code's structure, and comes from a line of its own, fitted to nearly the same measured crystals. The number of sites follows from the structure, which the repeat holds, so it isn't checked."]}], "notes_on_the_results": {"notes": ["At Ru the calculation gives a contact hyperfine field of size 48.5 T.", "By Löwdin's projections, Ru's d orbitals hold 5.99 electrons, and dxy + dx²−y² − (dxz + dyz)/2 − dz² is 0.00, with z along the axis of Vzz. These counts move charge from anions to cations, so they compare only between sites with like neighbours, and to about 0.03 electron. A positive imbalance makes Vzz more positive, but uneven p orbitals, which aren't counted, often outweigh it.", "The remaining notes are on the crystal's structure and ground state.", "Without a U, the gap in r²SCAN of a compound with moments on an open d shell can be several times too narrow.", "The ground state leaves out spin–orbit coupling, which is strong on Ru, and can change or remove the moments, and with them the order and any gap."]}, "run_times": {"this_property": ["Our DFT code, r²SCAN single point with electric field gradients (20 atoms, 196 k-points, spin-polarised): 1.8 min on 16 vCPUs (AMD EPYC).", "Our DFT code, r²SCAN single point (20 atoms, 196 k-points, spin-polarised): 2.5 min on 16 vCPUs (AMD EPYC).", "Together these used 68 vCPU-minutes."]}}